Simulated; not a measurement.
{"formula": "La2TiRh3P4", "space_group": "P-4m2", "property": "relaxed structure and formation energy", "method": {"name": "r²SCAN", "program": "dft", "known_error": "On compounds other than oxides and halides in our tests, it missed measured formation enthalpies by 0.06 eV per atom and volumes by 1.6% on average. Its competing phases and elements may have used any of our builds. Put on one zero, their energies agreed within 0.13 meV per atom in nine of ten, but about one magnetic run in fifty ended in another state."}, "notes": ["A learned potential took the relaxation's first steps, and DFT finished it. No distortion of lower symmetry was looked for, except any that an order of spins or orbitals brings, so the crystal may be unstable against one.", "The hull is built from a list of measured and predicted phases of these elements, in the same method. Most of those were relaxed by a learned potential and then loosely by DFT, which in a few left the potential's cell as it was.", "In our tests the cohesive energies of 22 transition metals missed by 0.4 eV per atom on average, and a compound carries its elements' errors in proportion.", "The states at the Fermi level are averaged over about 0.1 eV.", "A label such as Rh1 counts that element's sites, in the structure's order.", "Our list of phases has no other structure of this formula, so none was compared."], "structure": {"cell": {"a": 4.219, "c": 9.839}, "sites": [["La", "2g", 0, 0.5, 0.2672], ["Ti", "1a", 0, 0, 0], ["Rh", "1b", 0.5, 0.5, 0], ["Rh", "2g", 0, 0.5, 0.6052], ["P", "1c", 0.5, 0.5, 0.5], ["P", "1d", 0, 0, 0.5], ["P", "2g", 0, 0.5, 0.8617]], "relaxed_in": "r²SCAN", "before_relaxation": {"source": "a calculated one from the Alexandria database", "space_group": "P-4m2", "cell": {"a": 4.231, "c": 9.85}, "sites": [["La", "2g", 0, 0.5, 0.2672], ["Ti", "1a", 0, 0, 0], ["Rh", "1b", 0.5, 0.5, 0], ["Rh", "2g", 0, 0.5, 0.607], ["P", "1c", 0.5, 0.5, 0.5], ["P", "1d", 0, 0, 0.5], ["P", "2g", 0, 0.5, 0.861]]}}, "values": {"formation_energy_eV_per_atom": -1.27, "energy_above_hull_meV_per_atom": 88, "cohesive_energy_eV_per_atom": 5.51, "band_gap_eV": 0.0, "states_at_fermi_level_per_eV_per_atom": 0.2, "unenhanced_sommerfeld_coefficient_mJ_per_K2_per_mol_of_atoms": 0.47, "density_g_per_cm3": 7.19, "volume_Å3_per_atom": 17.51, "magnetic_order": "none", "dimensions_of_bonding": 3, "is_polar": false, "nearest_neighbours_Å": {"Rh–P": 2.35, "Ti–P": 2.51, "La–P": 3.11}, "neighbours": {"La": "8 P (4 at 3.11 and 4 at 3.24 Å), 7 Rh (4 at 3.24, 1 at 3.33 and 2 at 3.37 Å) and 2 Ti at 3.37 Å [1 more P at 3.99 Å]", "Ti": "4 P at 2.51 Å, 4 Rh at 2.98 Å and 4 La at 3.37 Å [TiP₄ tetrahedron, angles 107 to 114°]", "Rh1": "4 P at 2.51 Å, 4 Ti at 2.98 Å and 4 La at 3.37 Å [RhP₄ tetrahedron, angles 107 to 114°]", "Rh2": "5 P (4 at 2.35 and 1 at 2.52 Å) and 5 La (4 at 3.24 and 1 at 3.33 Å) [distorted RhP₅ square pyramid]", "P1 and P2": "4 Rh at 2.35 Å and 4 La at 3.11 Å", "P3": "2 Ti at 2.51 Å, 3 Rh (2 at 2.51 and 1 at 2.52 Å) and 4 La at 3.24 Å"}, "shortest_distances_of_other_pairs_Å": {"Rh–Rh": 3.63}, "lowest_mixture_of_other_formulas": [{"formula": "LaP", "space_group": "Fm-3m", "share_of_atoms": 0.4, "formation_energy_eV_per_atom": -1.823, "structure_is_from": "the Materials Project"}, {"formula": "Rh2P", "space_group": "Fm-3m", "share_of_atoms": 0.3, "formation_energy_eV_per_atom": -0.844, "structure_is_from": "the Materials Project"}, {"formula": "TiRhP", "space_group": "Pnma", "share_of_atoms": 0.3, "formation_energy_eV_per_atom": -1.25, "structure_is_by_analogy": true}], "energy_above_that_mixture_meV_per_atom": 88}, "notes_on_the_results": {"notes": ["Through its 8 P, La shares faces with 4 La and 5 Rh, edges with 4 La, 2 Ti and 2 Rh, and corners with 4 La, 4 Ti and 8 Rh. Through its 4 P, Ti shares edges with 4 La and 4 Rh, and corners with 8 La, 4 Ti (Ti–P–Ti 114°) and 4 Rh. Through its 4 P, Rh1 shares edges with 4 La and 4 Ti, and corners with 8 La and 8 Rh (Rh–P–Rh 114 to 123°). Through its 5 P, Rh2 shares faces with 5 La, edges with 4 Rh, and corners with 4 La, 2 Ti and 6 Rh (Rh–P–Rh 123 to 128°).", "The formation energy is relative to double hcp La, ω-Ti (lower in r²SCAN than its usual form), fcc Rh and black P (measured enthalpies usually start from red P or else from white P, which lies higher).", "No lower state came from starting with parallel or opposed spins."]}, "run_times": {"relaxation_and_ground_state": ["The learned potential PET-MAD, first guess at the structure, which DFT may not use (10 atoms): 14 s on 4 vCPUs (Intel Xeon).", "r²SCAN single point, 9 runs: from 11 s (10 atoms, 256 k-points, light settings) to 41 s (20 atoms, 98 k-points, spin-polarised, light settings) on 4 vCPUs, summing to 3.0 min.", "r²SCAN single point, 2 runs (20 atoms, spin-polarised, light settings): 17 s (100 k-points) and 23 s (128 k-points) on 16 vCPUs (AMD EPYC).", "r²SCAN relaxation (10 atoms, 256 k-points, 5 steps): 13 s on 16 vCPUs (AMD EPYC).", "r²SCAN single point with band energies (10 atoms, 256 k-points, bands at 126 k-points): 13 s on 16 vCPUs (AMD EPYC).", "Together these used 30 vCPU-minutes."]}}